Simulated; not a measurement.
{"formula": "SrCaZn3", "space_group": "Cmcm", "property": "optical response and colour of a metal", "method": {"name": "r²SCAN", "program": "dft", "known_error": "In our tests on 21 metals, its reflectance near 633 nm missed the measured one by 4 percentage points in the median, but by 19 to 28 in copper, TiN and AuAl₂, and in an earlier test by 38 in VN."}, "notes": ["The spectrum is that of independent particles, without local fields or spin–orbit coupling. The free electrons' damping isn't calculated, but taken as 0.1 eV. The transitions between bands are smeared by 0.1 eV, and their lifetimes, which would smooth peaks and dips, are left out.", "A reflectance is a flat surface's at normal incidence, and the colour is that of its mirror reflection in daylight. They and ε are means over polarisations. The film is free-standing and has that mean ε, and the sunlight is AM1.5G. The sphere is far smaller than the wavelength, and a value for a range is a mean over photon energy.", "The lowest plasmon is taken as the first energy at which ε₁ rises through zero with an ε₂ under 2, or under 5 if that zero is sharp. The strongest peak of energy loss can lie far higher. Over 8 eV ε₁ often grazes zero, so the plasmon can be many eV wide, and another zero could have counted. Its energy hasn't been tested against measurement."], "structure": {"cell": {"a": 4.232, "b": 26.843, "c": 4.489}, "sites": [["Sr", "4c", 0, 0.072, 0.25], ["Ca", "4c", 0, 0.794, 0.25], ["Zn", "4c", 0, 0.3786, 0.25], ["Zn", "4c", 0, 0.4755, 0.25], ["Zn", "4c", 0, 0.6705, 0.25]], "relaxed_in": "r²SCAN", "starting_structure": "a calculated one from the Alexandria database"}, "values": {"unscreened_plasma_energy_of_free_electrons_eV": 4.56, "least_unscreened_plasma_energy_over_polarisations_eV": 3.79, "polarisation_of_plasmon_and_onset": "along c", "lowest_plasmon_eV": 10.27, "interband_onset_eV": null, "reflectance_percent": {"450 nm": 66, "550 nm": 70, "633 nm": 72, "650 nm": 73}, "permittivity_at_633_nm": {"ε1": -12, "ε2": 8.6}, "interband_ε2": {"0.5 eV": 78, "0.75 eV": 34, "1 eV": 22, "1.25 eV": 21, "1.5 eV": 16, "2 eV": 7.9, "3 eV": 3.2, "5 eV": 3.2}, "plasmonic_quality_−ε1/ε2_at_633_nm": 1.5, "colour_CIELAB": {"L*": 87, "a*": 0, "b*": 3, "C*": 3}, "sunlight_absorbed_by_an_opaque_piece_percent": 26, "daylight_through_a_10_nm_film_percent": 45, "width_of_hyperbolic_range_eV": 0.0, "absorption_of_a_small_sphere_in_water_um2_per_um3": {"400 to 700 nm": 40, "700 to 1350 nm": 4.9}, "mean_interband_ε2_from_800_to_2500_nm": 29}, "ground_state": {"method": "r²SCAN", "program": "dft", "energy_above_hull_meV_per_atom": 25, "magnetic_order": "none"}, "notes_on_the_results": {"notes": ["The free electrons' plasma energy is 4.56 eV (4.6 along a, 3.8 along b and 5.2 along c). The plasmon is given for light polarised along c, where the crystal conducts best. That polarisation's ε₁ first rises through zero at 3.62 eV, but with an ε₂ of 3.9 that is too damped to count as a plasmon. With such a loss a zero counts only if its width is under a fifth of its energy, and this one's width is 2.65 eV. The lowest zero that is sharp, or has little loss, is the plasmon at 10.27 eV.", "Up to 8 eV, the mean ε₂ of the transitions between bands has a local peak of 3.8 at 4.5 eV. For light polarised along c, the ε₂ of the transitions between bands is already over 1 at 0.3 eV, the lowest energy that is looked at, so no onset is given. A clear window, in which it stays under 1 just above the plasmon, is looked for only where the plasmon lies under 5 eV.", "At 633 nm, by axis, ε is −4.6 + 6.3i along a, −17 + 13i along b and −16 + 6.3i along c. Depending on the polarisation, it reflects 55% along a, 76% along b and 84% along c, a contrast of 29 points.", "Between 0.5 and 5 eV, a small sphere of it in water absorbs with its most prominent peak at 3.46 eV, where its cross-section for each volume is 107 μm² per μm³ and ε is −3.0 + 1.9i for the polarisation that absorbs most. The sphere's plasmon needs ε₁ near −3.5 and a small ε₂.", "From 4.26 eV to 5.63 eV, ε₁ is negative for one polarisation and positive for another, and that is the widest of several such stretches. But to count as hyperbolic it has to be larger in size than ε₂ in both, and no such range is 0.05 eV wide. Within that stretch it comes nearest at 5.24 eV, where ε is 0.68 + 3.7i along a, −0.23 + 3.1i along b and −1.0 + 3.2i along c."]}, "run_times": {"this_property": ["r²SCAN single point with independent-particle optics (10 atoms, 240 k-points, 151 bands, k·p interpolation between the k-points): 2.2 min on 4 vCPUs (AMD EPYC)."]}}